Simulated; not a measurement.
{"formula": "Na3Rh2USe6", "space_group": "C2/m", "property": "relaxed structure and formation energy", "method": {"name": "r²SCAN", "program": "dft", "known_error": "On compounds of Pa to Cm in our tests, with or without rVV10, it missed over 50 measured formation enthalpies by 0.07 to 0.08 eV per atom and 147 volumes by 2.2% on average. Its competing phases and elements may have used any of our builds. Put on one zero, their energies agreed within 0.13 meV per atom in nine of ten, but about one magnetic run in fifty ended in another state."}, "notes": ["A learned potential took the relaxation's first steps, and DFT finished it. No distortion of lower symmetry was looked for, except any that an order of spins or orbitals brings, so the crystal may be unstable against one.", "The values with spin–orbit coupling rest on a further run, with no atom moved and the spins started along c. All the others leave it out. With Pa to Cm we haven't tested the coupling's effect on the formation energy against measurement, and it can differ much between functionals and between programs.", "The hull is built from a list of measured and predicted phases of these elements, in the same method. Most of those were relaxed by a learned potential and then loosely by DFT, which in a few left the potential's cell as it was.", "In our tests the cohesive energies of 22 transition metals missed by 0.4 eV per atom on average, and a compound carries its elements' errors in proportion.", "In our tests the cohesive energies of Th to Cm missed by up to 1 eV per atom.", "A label such as Na1 counts that element's sites, in the structure's order.", "The formation energy is relative to bcc Na, fcc Rh, α-U and trigonal Se.", "Our list of phases has no other structure of this formula, so none was compared.", "A partly filled 5f shell has several states in r²SCAN, and a calculation can end in one that is up to 0.1 eV per atom above the lowest, with another gap and another ranking of the magnetic orders.", "The moments on uranium are the spins alone, without the orbital moment, which opposes the spin and is usually as large or larger. The real moments on uranium, and their order, may be quite different, or they may vanish.", "Uranium has no stable isotope, so this crystal is radioactive.", "r²SCAN can give a metal moments that are too large, or that the real one lacks, and can choose the wrong order."], "caution": "Some of these results are doubtful; see the notes after them.", "values": {"formation_energy_eV_per_atom": -1.082, "energy_above_hull_meV_per_atom": 60, "cohesive_energy_eV_per_atom": 3.98, "band_gap_eV": 0.0, "states_at_fermi_level_per_eV_per_atom": 0.06, "unenhanced_sommerfeld_coefficient_mJ_per_K2_per_mol_of_atoms": 0.13, "density_g_per_cm3": 6.21, "volume_Å3_per_atom": 21.99, "magnetic_order": "antiferromagnetic", "kind_of_order_is_decided_in_this_method": true, "net_moment_μB_per_formula_unit": 0.0, "formation_energy_with_spin_orbit_eV_per_atom": -1.077, "band_gap_with_spin_orbit_eV": 0.0, "states_at_fermi_level_with_spin_orbit_per_eV_per_atom": 0.08, "dimensions_of_bonding": 3, "is_polar": false, "nearest_neighbours_Å": {"Rh–Se": 2.56, "Na–Se": 2.84, "U–Se": 2.84}, "neighbours": {"Na1": "6 Se (2 at 2.84 and 4 at 3.08 Å) [NaSe₆ octahedron, angles 75 to 105°]", "Na2": "6 Se (2 at 2.88, 2 at 3.02 and 2 at 3.10 Å) [NaSe₆ octahedron, angles 74 to 107°]", "Rh": "6 Se (2 at 2.56 and 4 at 2.57 Å) [RhSe₆ octahedron, angles 84 to 97°]", "U": "6 Se at 2.84 Å [USe₆ octahedron, angles 85 to 95°]", "Se1": "2 Rh at 2.57 Å (96° apart), 1 U at 2.84 Å and 3 Na (1 at 2.84 and 2 at 3.02 Å)", "Se2": "2 Rh at 2.56 and 2.57 Å (96° apart), 1 U at 2.84 Å and 3 Na (1 at 2.88, 1 at 3.08 and 1 at 3.10 Å)"}, "shortest_distances_of_other_pairs_Å": {"Na–Na": 3.6, "Rh–U": 3.8, "Rh–Rh": 3.8}, "lowest_mixture_of_other_formulas": [{"formula": "Na2USe3", "space_group": "C2/m", "share_of_atoms": 0.5, "formation_energy_eV_per_atom": -1.569, "structure_is_by_analogy": true}, {"formula": "NaRhSe2", "space_group": "P-3m1", "share_of_atoms": 0.333, "formation_energy_eV_per_atom": -0.854, "structure_is_from": "Alexandria"}, {"formula": "Rh3Se4", "space_group": "C2/m", "share_of_atoms": 0.146, "formation_energy_eV_per_atom": -0.495, "structure_is_by_analogy": true}, {"formula": "Rh", "share_of_atoms": 0.021}], "energy_above_that_mixture_meV_per_atom": 60}, "structure": {"cell": {"a": 6.584, "b": 11.4, "c": 7.377, "beta": 107.55}, "sites": [["Na", "2a", 0, 0, 0], ["Na", "4g", 0, 0.3419, 0], ["Rh", "4h", 0, 0.167, 0.5], ["U", "2d", 0, 0.5, 0.5], ["Se", "4i", 0.2035, 0, 0.7109], ["Se", "8j", 0.245, 0.184, 0.2888]], "relaxed_in": "r²SCAN", "before_relaxation": {"source": "a calculated one from the Alexandria database", "space_group": "C2/m", "cell": {"a": 6.563, "b": 11.358, "c": 7.476, "beta": 107.07}, "sites": [["Na", "2a", 0, 0, 0], ["Na", "4g", 0, 0.3407, 0], ["Rh", "4h", 0, 0.1673, 0.5], ["U", "2d", 0, 0.5, 0.5], ["Se", "4i", 0.2077, 0, 0.7092], ["Se", "8j", 0.2485, 0.1809, 0.2898]]}}, "notes_on_the_results": {"notes": ["The states at the Fermi level are averaged over about 0.1 eV. Its bands overlap so little that this average may be what gives it most of them, so they and the Sommerfeld coefficient are only rough.", "Through its 6 Se, each Na shares edges with 6 Na, 4 Rh and 2 U, and corners with 4 Rh and 2 U. Through its 6 Se, Rh shares edges with 6 Na, 3 Rh and 3 U, and corners with 6 Na. Through its 6 Se, U shares edges with 6 Na and 6 Rh, and corners with 6 Na.", "Any gap is under 0.05 eV, as the valence and conduction bands touch or nearly do. r²SCAN puts the filled 5f levels of uranium too high and the empty ones too low, which can close a gap.", "With spin–orbit coupling it has no gap, as the valence and conduction bands touch.", "Its bands, in r²SCAN, touch or overlap only slightly, and that functional can close a real gap."]}, "run_times": {"relaxation_and_ground_state": ["The learned potential PET-OMat, first guess at the structure, which DFT may not use (12 atoms): 10 s on 4 vCPUs (Intel Xeon).", "r²SCAN single point, 2 runs (12 atoms): 34 s (36 k-points, spin-polarised) and 38 s (180 k-points, light settings) on 4 vCPUs (Intel Xeon).", "r²SCAN single point, 12 runs (spin-polarised): from 8 s (12 atoms, 180 k-points, light settings) to 2.4 min (24 atoms, 180 k-points) on 16 vCPUs, summing to 7.5 min.", "r²SCAN relaxation, 2 runs (spin-polarised): 86 s (12 atoms, 180 k-points, 5 steps) and 9.5 min (24 atoms, 90 k-points, 4 steps) on 16 vCPUs.", "r²SCAN single point with band energies, 3 runs (24 atoms, 180 k-points, spin-polarised): from 58 s (bands at 17 k-points) to 4.6 min (bands at 78 k-points) on 16 vCPUs, summing to 7.7 min.", "r²SCAN single point with density of states (24 atoms, 40 k-points, 320-point k-mesh for the density of states, spin-polarised): 77 s on 16 vCPUs (AMD EPYC).", "r²SCAN+SOC single point with density of states (24 atoms, 40 k-points, 320-point k-mesh for the density of states): 21 min on 16 vCPUs (AMD EPYC).", "r²SCAN+SOC single point with band energies (24 atoms, 40 k-points, bands at 13 k-points): 3.4 min on 16 vCPUs (Intel Xeon).", "Together these used 14 vCPU-hours."]}}